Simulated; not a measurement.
{"material": "amorphous SiO₂/largely crystalline HfO₂ with an oxide layer of 50% Ga and 50% In, at 10.9×10¹⁴ cations/cm²", "family": "thinner and thicker dipole layers between amorphous silica and largely crystalline hafnia", "design": {"dopant": "In", "codopant": "Ga", "share": 50, "cations": 12}, "added_cations_1e14_per_cm2": {"Ga": 5.44, "In": 5.44}, "method": "Learned potentials made this structure. NEP89 quenched the two films, and PET-MAD relaxed them, and then, with every mass set to 25 u, melted the middle of the stack at 5000 K, held it at 3200 K for 4.5 ps, cooled it to 1400 K in 9 ps and then to 100 K, and relaxed it. r²SCAN at 500 eV (PAW, Γ point, dipole correction) then relaxed it for up to 12 steps, towards 0.12 eV/Å. Atoms tagged 0 stayed where the potentials put them, and those tagged 2 moved as one body. The undoped stacks' and crystalline oxides' values were calculated beforehand in the DFT code, with the same PAW files. A threshold shift is the vacuum step of a blank, which is the same stack with a layer of HfO₂, less this stack's. The blank's layer has as many cations as this one. What HSE06 adds to the blank is taken from a blank with eight. No cell was tested for whether bonds still join the silica to the hafnia.", "check_against_measurements": "At this dose the method failed its check. With La, Al and Y, mean shifts from the blank were 0.37 V off, where predicting no shift gives 0.29, though the three came out in the measured order. From the stack with no layer, which wasn't the check's zero, they were 0.20 V off. The measured values were interpolated or scaled from other doses, and the other elements and quantities are unchecked at this one. No measured shift was compared for Ga. No measured shift was compared for In.", "limits": "There is no silicon channel, gate metal or fixed charge, and the layer was put at the interface by hand. The potentials have no explicit long-range electrostatics. PET-MAD's energies favour large dipoles more than r²SCAN's do, so it probably exaggerates differences between layers. The slab's free faces can set its gap. The melt's height is fixed by an assumed volume for each oxide, which the added thickness mostly repeats.", "note": "This is one small glass. Its step scatters from glass to glass by 0.6 to 1.2 V, depending on the layer, so only the mean of many is a prediction. A state's shares are as the DFT code divides it among the atoms, and another division would give other shares.", "zero_of_the_shifts": "The blank only adds HfO₂ to HfO₂, which should shift nothing, yet its vacuum step lies 0.41 ± 0.05 V from that of the stack with no layer, for an unknown cause. So the zero of these shifts is unsure by about that much, and those from the blank were mostly more negative than the measured ones. This layer's mean shift is negative from the blank and positive from the stack with no layer, so the calculation doesn't show which way it moves a threshold.", "threshold_shift_of_all_cells_V": {"mean": -0.045, "standard_error": 0.074, "cells": 126, "mean_from_the_stack_with_no_layer": 0.359}, "r2SCAN": {"vacuum_step_hafnia_less_silica_eV": -1.787, "slab_gap_eV": 2.609, "highest_filled_state_shares": {"O": 0.94, "Si": 0.0, "Hf": 0.01, "In": 0.02, "Ga": 0.02}, "lowest_empty_state_shares": {"O": 0.53, "Si": 0.02, "Hf": 0.03, "In": 0.4, "Ga": 0.03}, "threshold_shift_V": 0.318, "largest_force_left_eV_per_angstrom": 0.102, "dopants": {"Ga": {"effective_coordination_number": 4.36, "oxygen_bond_angstrom": 1.885, "share_of_its_oxygens_on_Si": 0.19, "share_of_its_oxygens_on_Hf": 0.77}, "In": {"effective_coordination_number": 4.34, "oxygen_bond_angstrom": 2.107, "share_of_its_oxygens_on_Si": 0.22, "share_of_its_oxygens_on_Hf": 0.56}}, "Si_O_Si_bridges": 43, "oxygens_on_one_Si": 10, "O_O_bonds": 0}, "structure_from_the_learned_potentials": {"cell_angstrom": [10.5, 10.5, 30.0], "elements": "O O Si O O O O O O O Si O O O Si Si O O Si Si O O Si Si O O Si O Si Si O Si Si Si Si Si O Si Si O Si O Si O O O O O Si O O O O O O Si O O O O O O O Si O O Si O O O O O O Hf Hf Hf O O O Hf O O O O O Hf O O O Hf Hf Hf O O O Hf O O O O O Hf O O O O O O O Hf O O O O Hf O Hf O O Hf Hf O O O Hf O O O O O Hf O Hf Hf Hf Hf O Hf O O O Hf O Hf O O O O O In In In Ga In O O O Ga Ga O O Ga Ga O In O O In O O O O O Ga", "tags": "101000101101001011110110100000111000111111111010111100001000001000010111221122212111221111121222212112122121221211111212211122222221111211122221111111111111111111111111111111", "positions_angstrom": [[8.421, 8.756, 9.99], [10.096, 2.97, 6.07], [1.182, 9.666, 11.277], [10.276, 7.886, 8.193], [8.275, 9.634, 7.55], [0.673, 5.413, 7.312], [10.446, 5.453, 16.566], [6.567, 9.819, 5.405], [1.152, 6.314, 9.755], [1.345, 0.476, 12.147], [7.968, 6.648, 6.419], [10.219, 4.747, 13.581], [10.433, 0.871, 7.615], [6.603, 4.826, 8.411], [6.402, 7.266, 11.966], [10.237, 1.318, 6.06], [9.341, 2.242, 19.233], [8.442, 2.5, 12.794], [7.838, 1.556, 11.674], [2.284, 5.479, 10.564], [8.426, 7.992, 5.563], [3.735, 2.365, 11.151], [5.161, 2.843, 11.769], [3.906, 7.888, 7.969], [3.558, 6.419, 10.893], [9.047, 0.356, 5.436], [1.273, 0.52, 8.446], [5.052, 3.951, 6.59], [8.095, 9.594, 5.937], [8.754, 8.41, 8.502], [5.826, 3.941, 10.788], [3.808, 8.017, 10.938], [3.139, 2.708, 9.669], [2.573, 0.771, 5.906], [4.541, 2.48, 7.04], [5.128, 10.182, 6.07], [2.497, 8.737, 11.51], [0.554, 3.946, 12.451], [8.772, 9.047, 11.525], [7.766, 8.07, 12.348], [6.768, 5.005, 10.011], [5.134, 8.3, 11.854], [0.393, 6.709, 17.54], [2.747, 4.268, 9.602], [1.754, 4.934, 11.967], [2.347, 10.496, 7.342], [8.276, 2.136, 10.21], [4.578, 6.407, 7.82], [9.203, 3.469, 10.025], [10.449, 3.404, 11.048], [6.443, 6.49, 10.558], [8.308, 4.758, 10.413], [7.896, 7.128, 7.988], [5.435, 1.147, 6.752], [3.135, 2.264, 6.244], [9.962, 4.317, 7.032], [8.341, 0.05, 11.822], [4.354, 2.448, 8.647], [2.32, 7.533, 7.73], [6.473, 6.124, 6.062], [8.878, 5.3, 6.309], [1.109, 0.936, 5.225], [4.108, 8.533, 9.433], [0.96, 6.769, 8.206], [9.624, 3.639, 8.479], [4.681, 8.892, 6.956], [5.628, 5.337, 7.213], [1.871, 1.836, 9.198], [3.78, 10.468, 5.146], [10.35, 8.823, 11.752], [1.236, 2.858, 13.493], [1.006, 9.981, 9.666], [5.746, 5.712, 22.843], [7.001, 2.21, 24.424], [0.655, 5.692, 20.723], [0.507, 2.205, 20.543], [8.469, 5.714, 23.03], [5.747, 2.211, 22.842], [5.709, 0.462, 24.799], [4.884, 9.563, 16.975], [5.707, 7.467, 24.799], [2.414, 5.336, 15.27], [1.977, 6.499, 17.928], [4.133, 2.158, 19.384], [0.454, 3.963, 24.791], [9.585, 7.463, 23.317], [9.718, 2.858, 16.005], [9.991, 7.348, 21.32], [9.116, 0.251, 17.36], [0.83, 4.175, 15.194], [5.901, 9.381, 20.709], [7.003, 9.209, 24.424], [6.889, 0.796, 20.178], [3.221, 2.213, 23.039], [5.75, 9.208, 22.841], [9.584, 3.963, 23.316], [0.455, 0.462, 24.792], [10.029, 9.177, 19.533], [8.471, 9.212, 23.031], [3.715, 3.868, 17.488], [7.531, 6.431, 20.292], [4.333, 7.465, 23.329], [4.542, 0.399, 21.237], [8.151, 7.461, 24.847], [2.896, 3.963, 24.851], [7.569, 8.972, 19.724], [5.708, 3.965, 24.8], [4.125, 7.644, 17.31], [8.148, 3.963, 24.843], [1.746, 9.212, 24.424], [2.21, 9.024, 19.863], [0.454, 7.462, 24.792], [5.294, 5.656, 15.607], [7.784, 4.636, 18.158], [5.873, 5.597, 20.691], [4.882, 7.544, 21.01], [3.004, 0.393, 19.445], [0.497, 5.707, 22.835], [5.47, 0.989, 16.323], [1.747, 5.71, 24.423], [7.003, 5.713, 24.424], [4.671, 9.415, 19.121], [4.463, 3.977, 21.211], [2.337, 6.55, 20.678], [9.584, 0.464, 23.318], [3.219, 9.215, 23.039], [2.895, 0.463, 24.854], [3.22, 5.714, 23.037], [0.494, 2.211, 22.837], [8.15, 0.461, 24.846], [4.335, 0.464, 23.33], [1.775, 0.686, 21.087], [0.327, 1.35, 16.841], [3.433, 7.52, 19.334], [8.716, 0.223, 19.377], [4.336, 3.965, 23.327], [6.741, 8.862, 16.934], [5.596, 2.212, 20.772], [1.229, 1.349, 18.757], [0.496, 9.208, 22.837], [8.467, 2.212, 23.03], [1.748, 2.212, 24.423], [2.893, 7.463, 24.852], [3.621, 5.709, 16.722], [4.454, 5.624, 19.166], [6.908, 3.739, 20.564], [9.789, 4.029, 21.069], [10.418, 8.096, 16.94], [4.84, 9.021, 14.941], [8.349, 5.149, 16.327], [3.689, 2.025, 16.396], [6.188, 7.504, 15.171], [5.933, 4.678, 14.144], [5.497, 0.392, 14.238], [8.149, 7.055, 15.457], [5.009, 3.428, 13.258], [3.151, 0.191, 17.417], [0.727, 9.526, 20.929], [8.883, 7.616, 19.857], [6.172, 6.305, 13.25], [3.539, 1.174, 14.35], [3.452, 3.953, 19.39], [1.761, 1.058, 13.802], [9.716, 0.562, 21.193], [8.276, 2.053, 14.769], [7.576, 0.123, 14.634], [6.162, 1.511, 11.872], [8.693, 9.025, 16.201], [0.658, 0.416, 15.164], [10.128, 6.357, 18.987], [7.313, 3.906, 15.036], [1.714, 3.891, 20.077], [1.743, 2.681, 16.214], [8.481, 3.864, 19.594]]}, "structure_after_r2SCAN": {"cell_angstrom": [10.5, 10.5, 30.0], "elements": "O O Si O O O O O O O Si O O O Si Si O O Si Si O O Si Si O O Si O Si Si O Si Si Si Si Si O Si Si O Si O Si O O O O O Si O O O O O O Si O O O O O O O Si O O Si O O O O O O Hf Hf Hf O O O Hf O O O O O Hf O O O Hf Hf Hf O O O Hf O O O O O Hf O O O O O O O Hf O O O O Hf O Hf O O Hf Hf O O O Hf O O O O O Hf O Hf Hf Hf Hf O Hf O O O Hf O Hf O O O O O In In In Ga In O O O Ga Ga O O Ga Ga O In O O In O O O O O Ga", "tags": "101000101101001011110110100000111000111111111010111100001000001000010111221122212111221111121222212112122121221211111212211122222221111211122221111111111111111111111111111111", "positions_angstrom": [[8.428, 8.79, 9.985], [10.096, 2.97, 6.07], [1.141, 9.741, 11.298], [10.276, 7.886, 8.193], [8.275, 9.634, 7.55], [0.673, 5.413, 7.312], [10.117, 5.722, 16.549], [6.567, 9.819, 5.405], [1.137, 6.322, 9.757], [1.292, 0.572, 12.143], [7.968, 6.648, 6.419], [10.083, 4.965, 13.483], [10.433, 0.871, 7.615], [6.603, 4.826, 8.411], [6.349, 7.35, 11.949], [10.237, 1.318, 6.06], [8.944, 2.584, 19.278], [8.43, 2.538, 12.873], [7.795, 1.622, 11.744], [2.276, 5.511, 10.572], [8.426, 7.992, 5.563], [3.722, 2.388, 11.142], [5.106, 2.938, 11.782], [3.906, 7.888, 7.969], [3.524, 6.484, 10.911], [9.047, 0.356, 5.436], [1.273, 0.52, 8.446], [5.052, 3.951, 6.59], [8.095, 9.594, 5.937], [8.754, 8.41, 8.502], [5.803, 4.012, 10.808], [3.761, 8.087, 10.933], [3.131, 2.727, 9.658], [2.573, 0.771, 5.906], [4.541, 2.48, 7.04], [5.128, 10.182, 6.07], [2.464, 8.82, 11.521], [0.454, 4.087, 12.439], [8.729, 9.104, 11.526], [7.728, 8.113, 12.336], [6.746, 5.062, 10.009], [5.1, 8.401, 11.817], [0.035, 7.011, 17.501], [2.765, 4.297, 9.623], [1.729, 4.988, 11.976], [2.347, 10.496, 7.342], [8.213, 2.207, 10.274], [4.578, 6.407, 7.82], [9.163, 3.514, 10.02], [10.406, 3.475, 11.044], [6.407, 6.544, 10.556], [8.29, 4.824, 10.39], [7.896, 7.128, 7.988], [5.435, 1.147, 6.752], [3.135, 2.264, 6.244], [9.962, 4.317, 7.032], [8.246, 0.094, 11.828], [4.354, 2.448, 8.647], [2.32, 7.533, 7.73], [6.473, 6.124, 6.062], [8.878, 5.3, 6.309], [1.109, 0.936, 5.225], [4.073, 8.565, 9.421], [0.96, 6.769, 8.206], [9.624, 3.639, 8.479], [4.681, 8.892, 6.956], [5.628, 5.337, 7.213], [1.866, 1.856, 9.18], [3.78, 10.468, 5.146], [10.307, 8.915, 11.789], [1.038, 3.022, 13.544], [0.983, 10.01, 9.678], [5.356, 6.074, 22.829], [6.611, 2.572, 24.411], [0.256, 6.044, 20.711], [0.123, 2.554, 20.539], [8.079, 6.076, 23.016], [5.356, 2.572, 22.829], [5.319, 0.823, 24.786], [4.541, 9.849, 16.955], [5.317, 7.828, 24.785], [2.095, 5.604, 15.285], [1.615, 6.822, 17.901], [3.735, 2.498, 19.394], [0.064, 4.324, 24.777], [9.195, 7.824, 23.304], [9.47, 3.094, 16.025], [9.592, 7.706, 21.298], [8.792, 0.594, 17.322], [0.537, 4.42, 15.189], [5.505, 9.734, 20.694], [6.613, 9.57, 24.411], [6.473, 1.149, 20.098], [2.831, 2.575, 23.025], [5.359, 9.569, 22.827], [9.193, 4.324, 23.303], [0.065, 0.823, 24.778], [9.646, 9.536, 19.486], [8.081, 9.573, 23.017], [3.394, 4.189, 17.505], [7.131, 6.784, 20.229], [3.943, 7.827, 23.315], [4.158, 0.753, 21.226], [7.76, 7.822, 24.834], [2.505, 4.324, 24.837], [7.203, 9.338, 19.786], [5.317, 4.326, 24.786], [3.766, 7.959, 17.29], [7.758, 4.324, 24.829], [1.356, 9.573, 24.41], [1.816, 9.361, 19.861], [0.063, 7.824, 24.778], [4.957, 5.883, 15.57], [7.397, 4.923, 18.148], [5.485, 5.966, 20.678], [4.484, 7.897, 21.005], [2.63, 0.726, 19.449], [0.107, 6.068, 22.821], [5.202, 1.277, 16.331], [1.357, 6.072, 24.409], [6.612, 6.074, 24.41], [4.286, 9.736, 19.104], [4.06, 4.331, 21.193], [1.942, 6.882, 20.654], [9.194, 0.825, 23.305], [2.828, 9.576, 23.025], [2.504, 0.825, 24.84], [2.829, 6.076, 23.023], [0.104, 2.572, 22.823], [7.76, 0.823, 24.832], [3.945, 0.825, 23.316], [1.394, 1.032, 21.096], [0.106, 1.564, 16.805], [3.035, 7.858, 19.316], [8.33, 0.581, 19.332], [3.945, 4.326, 23.314], [6.39, 9.145, 16.975], [5.22, 2.559, 20.755], [0.851, 1.659, 18.776], [0.106, 9.569, 22.823], [8.077, 2.573, 23.016], [1.358, 2.574, 24.409], [2.503, 7.824, 24.838], [3.293, 6.011, 16.723], [4.069, 5.976, 19.15], [6.513, 4.104, 20.58], [9.393, 4.385, 21.077], [10.047, 8.393, 16.894], [4.557, 9.296, 14.912], [8.025, 5.418, 16.338], [3.431, 2.348, 16.402], [5.853, 7.745, 15.141], [5.674, 4.87, 14.158], [5.255, 0.664, 14.242], [7.8, 7.328, 15.493], [4.872, 3.543, 13.258], [2.808, 0.53, 17.41], [0.32, 9.887, 20.906], [8.503, 7.972, 19.82], [6.019, 6.448, 13.252], [3.309, 1.423, 14.387], [3.067, 4.3, 19.404], [1.559, 1.232, 13.799], [9.324, 0.89, 21.176], [8.027, 2.25, 14.841], [7.319, 0.314, 14.673], [6.114, 1.624, 11.989], [8.323, 9.34, 16.181], [0.434, 0.618, 15.144], [9.756, 6.699, 18.958], [7.051, 4.103, 15.06], [1.317, 4.235, 20.069], [1.468, 2.948, 16.235], [8.087, 4.209, 19.609]]}, "run_times": ["melt and quench of 2 cells with the learned potential PET-MAD, 64 runs (174 atoms): 2,272 to 5,808 s each on 4 vCPUs (AMD EPYC, Intel Xeon).", "r²SCAN relaxation, 127 runs (174 atoms): 98 to 1,355 s each on 16 vCPUs (AMD EPYC, Intel Xeon).", "HSE06 single point, 4 runs (174 atoms): 565 to 763 s each on 16 vCPUs (AMD EPYC)."]}